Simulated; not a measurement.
{"formula": "MnZn3", "space_group": "I4/mmm", "property": "altermagnetism and spin splitting", "method": {"name": "r²SCAN", "program": "dft", "known_error": "Its classing of a given order agreed with a second analysis for all 137 antiferromagnets in our tests, so it is as sure as the calculated order and structure."}, "notes": ["These values belong to the calculated collinear order, which may well not be the real one, and another order would have others.", "In the calculated order, spins are parallel out to 3.68 Å, and opposed in half of the Mn–Mn pairs at 3.85 Å and in 1/4 at 4.72 Å. The real crystal's pattern can be another.", "The remaining notes are on the crystal's structure and ground state.", "r²SCAN can give a metal moments that are too large, or that the real one lacks, and can choose the wrong order."], "caution": "The crystal's structure or ground state is in some doubt; see the notes after the results.", "structure": {"cell": {"a": 3.846, "c": 15.071}, "sites": [["Mn", "4e", 0, 0, 0.122], ["Zn", "4c", 0, 0.5, 0], ["Zn", "4d", 0, 0.5, 0.25], ["Zn", "4e", 0, 0, 0.371]], "relaxed_in": "r²SCAN", "starting_structure": "a calculated one from the Alexandria database"}, "values": {"is_altermagnet": false, "largest_spin_moment_within_a_sphere_μB": 3.62}, "measured": ["Measured on Zn3Mn (α): ordered moment 2.5 μB (for Mn, neutron diffraction)."], "ground_state": {"method": "r²SCAN", "program": "dft", "energy_above_hull_meV_per_atom": 20, "magnetic_order": "antiferromagnetic", "kind_of_order_is_decided_in_this_method": false}, "notes_on_the_results": {"notes": ["It isn't an altermagnet, since a translation takes one spin's atoms to the other's, which makes the two spins' bands the same at every k-point. None of the orders that were searched is one.", "The remaining notes are on the crystal's structure and ground state.", "The crystal lies 20 meV per atom above another structure of this formula, a measured one (COD 1522570) in space group Pm-3m.", "The magnetic order is undecided, since the lowest states are too close to rank with confidence.", "In its magnetic order, a distortion shifts atoms by up to 0.02 Å, which is averaged out in the structure that is given."]}}